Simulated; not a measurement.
{"material": "K₀.₅Ag₀.₅NbO₃/La₀.₅Bi₀.₅GaO₃ on La₀.₅Bi₀.₅GaO₃(001)", "family": "junctions of perovskite oxides", "design": {"substrate": "La0.5Bi0.5GaO3", "face": "001", "first": "K0.5Ag0.5NbO3", "second": "La0.5Bi0.5GaO3"}, "junction": "K₀.₅Ag₀.₅NbO₃/La₀.₅Bi₀.₅GaO₃ on La₀.₅Bi₀.₅GaO₃(001)", "structure": "perovskite", "substrate": "La₀.₅Bi₀.₅GaO₃", "face": "(001)", "method": {"program": "dft", "version": "0.2.0 for most permittivities and relaxations of superlattices", "settings": "PAW at 520 eV. Each layer is relaxed in r²SCAN as a strained bulk crystal. Its band edges are those of a dielectric-dependent hybrid, which is PBE0 with its share of exact exchange set once to the inverse of the layer's electronic permittivity in r²SCAN. r²SCAN adds the shifts from a finer k-mesh and from spin–orbit coupling. The potentials at the atoms of an r²SCAN superlattice line up the two layers, whose middles are held while the interfaces relax, and the barriers are the mean of its two interfaces'."}, "check_against_measurements": {"summary": "The barrier for holes was compared with five measured junctions (Schafranek et al., 2011; Treske et al., 2015; Baniecki et al., 2017; Kim et al., 2019; Hoffmann et al., 2026), which are too few for a verdict. Two of the five are photoemission values that their authors think 0.3 and 0.4 eV too small, and two more junctions were left out since laboratories disagree. Its mean error was 0.58 eV in a value, more than the measured values' mean size of 0.34 eV, and 0.43 eV in a change between two junctions, which beats predicting no change (0.73 eV) only through one of the five. Two barriers calculated as 1.1 eV were measured as 0.16 and 0.30 eV, and one calculated as −0.54 eV as 0.15 eV. HSE06, which hadn't been chosen beforehand, did better on the same five, with 0.37 eV in a value and 0.16 eV in a change. The barrier for electrons did worse than predicting no change, with a mean error of 1.2 eV on six junctions, whose values were derived from valence offsets and gaps, or from tunnelling fits that their authors call underestimates (Kim et al., 2017 and 2019; Cho et al., 2021). Alloys and the gaps are unchecked.", "properties": {"barrier for holes": {"bar": "missed, with too few cases, an error in a change of 0.43 eV, against a bar of 0.35 and 0.73 for predicting no change, and an error in a value of 0.58 eV, against a bar of 0.17", "least_change_taken_as_resolved": "0.75 eV"}}, "failed": {"barrier for electrons": "an error in a change of 0.83 eV, against a bar of 0.13 and 0.27 for predicting no change"}}, "warnings": "An alloy is one small ordered cell, the interfaces are undoped, and the atoms don't vibrate. Whether a layer could be grown, or would relax its strain, separate or take another structure, is untested. Each bulk layer keeps a centre of inversion, so a ferroelectric is calculated unpolarised. The superlattice's free planes can polarise. In five junctions with a titanate, barring their moves in the plane changed the r²SCAN line-up by up to 0.05 eV. Relaxed in the DFT code's r²SCAN, eleven alloys' lattice constants lay from 0.1% below to 0.8% above the interpolated ones, so an alloy's strains can be out by that much. Two B cations in equal amounts are in rock-salt order, whose gap may be far from a random alloy's. The layers share an AO plane at one interface and a BO₂ plane at the other, and the barriers are the mean of the two. Those planes leave no charge even where the cations' valences differ, so any electron gas is left out.", "definitions": "The barrier for electrons is the second layer's conduction edge less the first's, and that for holes is the first's valence edge less the second's. Of the four methods, the last is the result, and the only one that the check against measurements speaks of. The substrate only sets the lattice in the plane. Strain is positive under tension, against a lattice that in an alloy is interpolated linearly between calculated ones.", "barriers_from_the_first_layer_into_the_second_eV": {"r²SCAN": {"electrons": 2.375, "holes": -0.151}, "HSE06": {"electrons": 2.388, "holes": -0.394}, "dielectric-dependent hybrid": {"electrons": 2.444, "holes": -0.154}, "that hybrid with spin–orbit coupling": {"electrons": 1.678, "holes": -0.108}}, "calculated_alignment": "staggered (type II)", "layers": [{"material": "K₀.₅Ag₀.₅NbO₃", "is_an_ordered_model_of_an_alloy": true, "strains_along_the_cell_vectors_in_the_plane_percent": [-1.89, -1.89], "principal_strains_in_the_plane_percent": [-1.89, -1.89], "strain_along_the_growth_percent": 1.17, "mean_bonds_A": {"Nb–O": 1.981}, "mean_B_O_B_angles_degrees": {"in the plane": 163.9, "across the plane": 168.1}, "electronic_permittivity_r2scan": 6.33, "share_of_exact_exchange": 0.158, "orbitals_of_the_edges_r2scan": {"valence": {"O 2p": 0.468, "Ag 4d": 0.53}, "conduction": {"Nb 4d": 1.0}}, "gap_eV": {"r²SCAN": 1.622, "HSE06": 2.61, "dielectric-dependent hybrid": 2.554, "that hybrid with spin–orbit coupling": 2.511}, "structure_before_relaxing_A": {"symbols": ["O", "O", "O", "O", "O", "O", "O", "O", "O", "O", "O", "O", "Nb", "Nb", "Nb", "Nb", "K", "Ag", "K", "Ag"], "cell": [[5.497, 0.0, 0.0], [0.0, 5.497, 0.0], [0.0, 0.0, 8.01533]], "positions": [[1.236825, 1.511675, -0.200379], [3.985325, 1.236825, 0.200379], [1.511675, 4.260175, -0.200379], [4.260175, 3.985325, 0.200379], [0.274856, 0.0, 2.003832], [2.473644, 2.7485, 2.003832], [1.236825, 1.511675, 4.208044], [3.985325, 1.236825, 3.807286], [1.511675, 4.260175, 4.208044], [4.260175, 3.985325, 3.807286], [-0.274856, 0.0, 6.011497], [3.023356, 2.7485, 6.011497], [0.0, 0.0, 0.0], [2.7485, 2.7485, 0.0], [0.0, 0.0, 4.007665], [2.7485, 2.7485, 4.007665], [2.7485, 0.0, 2.003832], [0.0, 2.7485, 2.003832], [2.7485, 0.0, 6.011497], [0.0, 2.7485, 6.011497]]}, "structure_after_relaxing_A": {"symbols": ["O", "O", "O", "O", "O", "O", "O", "O", "O", "O", "O", "O", "Nb", "Nb", "Nb", "Nb", "K", "Ag", "K", "Ag"], "cell": [[5.497, 0.0, 0.0], [0.0, 5.497, 0.0], [0.0, 0.0, 8.01655]], "positions": [[1.212239, 1.536256, 7.79448], [3.959312, 1.210804, -0.000175], [1.537688, 4.286196, 8.016725], [4.284761, 3.960744, 0.22207], [0.105761, 0.1794, 2.004137], [2.569207, 2.642574, 2.004137], [1.212239, 1.536256, 4.230344], [3.959312, 1.210804, 4.00845], [1.537688, 4.286196, 4.008099], [4.284761, 3.960744, 3.786205], [5.391239, -0.1794, 6.012412], [2.927793, 2.854426, 6.012412], [-0.0, 0.0, -0.0], [2.7485, 2.7485, -0.0], [-0.0, 0.0, 4.008275], [2.7485, 2.7485, 4.008275], [2.782582, -0.034101, 2.004137], [0.023752, 2.724792, 2.004137], [2.714418, 0.034101, 6.012412], [-0.023752, 2.772208, 6.012412]]}}, {"material": "La₀.₅Bi₀.₅GaO₃", "is_an_ordered_model_of_an_alloy": true, "strains_along_the_cell_vectors_in_the_plane_percent": [0.0, 0.0], "principal_strains_in_the_plane_percent": [0.0, 0.0], "strain_along_the_growth_percent": 0.23, "mean_bonds_A": {"Ga–O": 1.99}, "mean_B_O_B_angles_degrees": {"in the plane": 155.5, "across the plane": 155.4}, "electronic_permittivity_r2scan": 5.34, "share_of_exact_exchange": 0.187, "orbitals_of_the_edges_r2scan": {"valence": {"O 2p": 0.841, "La 4f": 0.006, "Bi 6s": 0.134}, "conduction": {"O 2s": 0.064, "O 2p": 0.128, "Ga 4p": 0.022, "La 5d": 0.074, "La 4f": 0.077, "Bi 6p": 0.629}}, "gap_eV": {"r²SCAN": 3.845, "HSE06": 4.605, "dielectric-dependent hybrid": 4.843, "that hybrid with spin–orbit coupling": 4.082}, "structure_before_relaxing_A": {"symbols": ["O", "O", "O", "O", "O", "O", "O", "O", "O", "O", "O", "O", "Ga", "Ga", "Ga", "Ga", "La", "Bi", "La", "Bi"], "cell": [[5.497, 0.0, 0.0], [0.0, 5.497, 0.0], [0.0, 0.0, 7.774]], "positions": [[1.236825, 1.511675, -0.194348], [3.985325, 1.236825, 0.194348], [1.511675, 4.260175, -0.194348], [4.260175, 3.985325, 0.194348], [0.274852, 0.0, 1.9435], [2.473648, 2.7485, 1.9435], [1.236825, 1.511675, 4.081348], [3.985325, 1.236825, 3.692652], [1.511675, 4.260175, 4.081348], [4.260175, 3.985325, 3.692652], [-0.274852, 0.0, 5.8305], [3.023352, 2.7485, 5.8305], [0.0, 0.0, 0.0], [2.7485, 2.7485, 0.0], [0.0, 0.0, 3.887], [2.7485, 2.7485, 3.887], [2.7485, 0.0, 1.9435], [0.0, 2.7485, 1.9435], [2.7485, 0.0, 5.8305], [0.0, 2.7485, 5.8305]]}, "structure_after_relaxing_A": {"symbols": ["O", "O", "O", "O", "O", "O", "O", "O", "O", "O", "O", "O", "Ga", "Ga", "Ga", "Ga", "La", "Bi", "La", "Bi"], "cell": [[5.497, 0.0, 0.0], [0.0, 5.497, 0.0], [0.0, 0.0, 7.791806]], "positions": [[1.163069, 1.584994, 7.469744], [3.906419, 1.161682, 0.267566], [1.590581, 4.335318, 7.524239], [4.333931, 3.912006, 0.322061], [0.373529, 0.149759, 1.947951], [2.302505, 2.785338, 1.947951], [1.163069, 1.584994, 4.217964], [3.906419, 1.161682, 3.628336], [1.590581, 4.335318, 4.163469], [4.333931, 3.912006, 3.573842], [5.123471, -0.149759, 5.843854], [3.194495, 2.711662, 5.843854], [-0.0, -0.0, 0.0], [2.7485, 2.7485, 0.0], [-0.0, -0.0, 3.895903], [2.7485, 2.7485, 3.895903], [2.793052, -0.176911, 1.947951], [-0.011001, 2.513268, 1.947951], [2.703948, 0.176911, 5.843854], [0.011001, 2.983732, 5.843854]]}}], "superlattice": {"thicknesses_A": {"K₀.₅Ag₀.₅NbO₃": 22.0, "La₀.₅Bi₀.₅GaO₃": 25.3}, "atoms_held": [1, 3, 6, 8, 11, 14, 17, 20, 23, 26, 29, 31, 34, 36, 39, 42, 45, 48, 51, 53, 56, 59, 63, 66, 70, 73, 76, 79, 82, 85, 89, 92, 95, 98, 102, 105, 108, 111, 115, 118], "structure_before_relaxing_A": {"symbols": ["O", "O", "O", "O", "O", "O", "O", "O", "O", "O", "O", "O", "O", "O", "O", "O", "O", "O", "O", "O", "O", "O", "O", "O", "O", "O", "O", "O", "O", "O", "O", "O", "O", "Nb", "Nb", "Nb", "Nb", "Nb", "Nb", "Nb", "Nb", "Nb", "Nb", "Nb", "K", "K", "K", "Ag", "Ag", "Ag", "K", "K", "Ag", "Ag", "Ag", "O", "O", "O", "O", "O", "O", "O", "O", "O", "O", "O", "O", "O", "O", "O", "O", "O", "O", "O", "O", "O", "O", "O", "O", "O", "O", "O", "O", "O", "O", "O", "O", "O", "O", "O", "O", "O", "O", "O", "Ga", "Ga", "Ga", "Ga", "Ga", "Ga", "Ga", "Ga", "Ga", "Ga", "Ga", "Ga", "Ga", "La", "La", "La", "Bi", "Bi", "Bi", "La", "La", "La", "La", "Bi", "Bi", "Bi"], "cell": [[5.497, 0.0, 0.0], [0.0, 5.497, 0.0], [0.0, 0.0, 47.368882]], "positions": [[1.212239, 1.536256, 47.146812], [1.212239, 1.536256, 7.79448], [1.212239, 1.536256, 15.81103], [3.959312, 1.210804, 8.016375], [3.959312, 1.210804, 16.032925], [1.537688, 4.286196, 0.000175], [1.537688, 4.286196, 8.016725], [1.537688, 4.286196, 16.033275], [4.284761, 3.960744, 8.23862], [4.284761, 3.960744, 16.25517], [0.105761, 0.1794, 2.004137], [0.105761, 0.1794, 10.020687], [0.105761, 0.1794, 18.037237], [2.569207, 2.642574, 2.004137], [2.569207, 2.642574, 10.020687], [2.569207, 2.642574, 18.037237], [1.212239, 1.536256, 4.230344], [1.212239, 1.536256, 12.246894], [1.212239, 1.536256, 20.263444], [3.959312, 1.210804, 4.00845], [3.959312, 1.210804, 12.025], [3.959312, 1.210804, 20.04155], [1.537688, 4.286196, 4.008099], [1.537688, 4.286196, 12.024649], [1.537688, 4.286196, 20.041199], [4.284761, 3.960744, 3.786205], [4.284761, 3.960744, 11.802755], [4.284761, 3.960744, 19.819305], [5.391239, 5.3176, 6.012412], [5.391239, 5.3176, 14.028962], [2.927793, 2.854426, 6.012412], [2.927793, 2.854426, 14.028962], [2.927793, 2.854426, 22.045512], [-0.0, -0.0, 0.0], [-0.0, -0.0, 8.01655], [-0.0, -0.0, 16.0331], [2.7485, 2.7485, 8.01655], [2.7485, 2.7485, 16.0331], [-0.0, -0.0, 4.008275], [-0.0, -0.0, 12.024825], [-0.0, -0.0, 20.041375], [2.7485, 2.7485, 4.008275], [2.7485, 2.7485, 12.024825], [2.7485, 2.7485, 20.041375], [2.782582, 5.462899, 2.004137], [2.782582, 5.462899, 10.020687], [2.782582, 5.462899, 18.037237], [0.023752, 2.724792, 2.004137], [0.023752, 2.724792, 10.020687], [0.023752, 2.724792, 18.037237], [2.714418, 0.034101, 6.012412], [2.714418, 0.034101, 14.028962], [5.473248, 2.772208, 6.012412], [5.473248, 2.772208, 14.028962], [5.473248, 2.772208, 22.045512], [1.163069, 1.584994, 23.671402], [1.163069, 1.584994, 31.463208], [1.163069, 1.584994, 39.255014], [3.906419, 1.161682, 24.26103], [3.906419, 1.161682, 32.052836], [3.906419, 1.161682, 39.844642], [3.906419, 1.161682, 0.267566], [1.590581, 4.335318, 23.725897], [1.590581, 4.335318, 31.517703], [1.590581, 4.335318, 39.309509], [4.333931, 3.912006, 24.315525], [4.333931, 3.912006, 32.107331], [4.333931, 3.912006, 39.899137], [4.333931, 3.912006, 0.322061], [0.373529, 0.149759, 25.941415], [0.373529, 0.149759, 33.733221], [0.373529, 0.149759, 41.525027], [2.302505, 2.785338, 25.941415], [2.302505, 2.785338, 33.733221], [2.302505, 2.785338, 41.525027], [1.163069, 1.584994, 28.211428], [1.163069, 1.584994, 36.003234], [1.163069, 1.584994, 43.79504], [3.906419, 1.161682, 27.6218], [3.906419, 1.161682, 35.413606], [3.906419, 1.161682, 43.205412], [1.590581, 4.335318, 28.156933], [1.590581, 4.335318, 35.948739], [1.590581, 4.335318, 43.740545], [4.333931, 3.912006, 27.567306], [4.333931, 3.912006, 35.359112], [4.333931, 3.912006, 43.150918], [5.123471, 5.347241, 22.045512], [5.123471, 5.347241, 29.837318], [5.123471, 5.347241, 37.629124], [5.123471, 5.347241, 45.42093], [3.194495, 2.711662, 29.837318], [3.194495, 2.711662, 37.629124], [3.194495, 2.711662, 45.42093], [-0.0, -0.0, 23.993464], [-0.0, -0.0, 31.78527], [-0.0, -0.0, 39.577076], [2.7485, 2.7485, 23.993464], [2.7485, 2.7485, 31.78527], [2.7485, 2.7485, 39.577076], [2.7485, 2.7485, 0.0], [-0.0, -0.0, 27.889367], [-0.0, -0.0, 35.681173], [-0.0, -0.0, 43.472979], [2.7485, 2.7485, 27.889367], [2.7485, 2.7485, 35.681173], [2.7485, 2.7485, 43.472979], [2.793052, 5.320089, 25.941415], [2.793052, 5.320089, 33.733221], [2.793052, 5.320089, 41.525027], [5.485999, 2.513268, 25.941415], [5.485999, 2.513268, 33.733221], [5.485999, 2.513268, 41.525027], [2.703948, 0.176911, 22.045512], [2.703948, 0.176911, 29.837318], [2.703948, 0.176911, 37.629124], [2.703948, 0.176911, 45.42093], [0.011001, 2.983732, 29.837318], [0.011001, 2.983732, 37.629124], [0.011001, 2.983732, 45.42093]]}, "structure_after_relaxing_A": {"symbols": ["O", "O", "O", "O", "O", "O", "O", "O", "O", "O", "O", "O", "O", "O", "O", "O", "O", "O", "O", "O", "O", "O", "O", "O", "O", "O", "O", "O", "O", "O", "O", "O", "O", "Nb", "Nb", "Nb", "Nb", "Nb", "Nb", "Nb", "Nb", "Nb", "Nb", "Nb", "K", "K", "K", "Ag", "Ag", "Ag", "K", "K", "Ag", "Ag", "Ag", "O", "O", "O", "O", "O", "O", "O", "O", "O", "O", "O", "O", "O", "O", "O", "O", "O", "O", "O", "O", "O", "O", "O", "O", "O", "O", "O", "O", "O", "O", "O", "O", "O", "O", "O", "O", "O", "O", "O", "Ga", "Ga", "Ga", "Ga", "Ga", "Ga", "Ga", "Ga", "Ga", "Ga", "Ga", "Ga", "Ga", "La", "La", "La", "Bi", "Bi", "Bi", "La", "La", "La", "La", "Bi", "Bi", "Bi"], "cell": [[5.497, 0.0, 0.0], [0.0, 5.497, 0.0], [0.0, 0.0, 47.368882]], "positions": [[1.304719, 1.447157, 47.027497], [1.212239, 1.536256, 7.79448], [1.186574, 1.56138, 15.788287], [3.959312, 1.210804, 8.016375], [3.959058, 1.23356, 16.045869], [1.534624, 4.264723, -0.232938], [1.537688, 4.286196, 8.016725], [1.534119, 4.304161, 16.032034], [4.284761, 3.960744, 8.23862], [4.250751, 3.997074, 16.251914], [0.156494, 0.196412, 2.024431], [0.105761, 0.1794, 10.020687], [0.126157, 0.202231, 18.037153], [2.50426, 2.663052, 2.023093], [2.569207, 2.642574, 10.020687], [2.518996, 2.638236, 18.033225], [1.173359, 1.569476, 4.265707], [1.212239, 1.536256, 12.246894], [1.256441, 1.479307, 20.344013], [3.964577, 1.237372, 3.975586], [3.959312, 1.210804, 12.025], [3.869528, 1.072724, 20.062784], [1.548091, 4.337934, 4.021671], [1.537688, 4.286196, 12.024649], [1.647915, 4.332745, 20.156326], [4.268336, 3.996924, 3.783018], [4.284761, 3.960744, 11.802755], [4.393904, 3.854711, 19.697231], [5.371253, 5.313364, 6.02409], [5.391239, 5.3176, 14.028962], [2.924008, 2.850354, 6.031842], [2.927793, 2.854426, 14.028962], [3.054146, 2.85276, 21.962387], [0.004118, 0.052291, 0.15282], [0.0, 0.0, 8.01655], [0.025379, -0.053041, 16.025077], [2.7485, 2.7485, 8.01655], [2.757077, 2.694817, 16.02268], [-0.001141, -0.073014, 4.091235], [0.0, 0.0, 12.024825], [0.01327, 0.05539, 20.044472], [2.708943, 2.681575, 3.934738], [2.7485, 2.7485, 12.024825], [2.829888, 2.808836, 20.028784], [2.791834, 5.429073, 1.967197], [2.782582, 5.462899, 10.020687], [2.789481, 5.45097, 18.014058], [0.006671, 2.755875, 1.93978], [0.023752, 2.724792, 10.020687], [0.067821, 2.702342, 18.002058], [2.714789, 0.029775, 6.017178], [2.714418, 0.034101, 14.028962], [5.420794, 2.735475, 6.021373], [5.473248, 2.772208, 14.028962], [5.491045, 2.803474, 22.254924], [1.246064, 1.50459, 23.707707], [1.163069, 1.584994, 31.463208], [1.154182, 1.59478, 39.269145], [3.927667, 1.168636, 24.141917], [3.906419, 1.161682, 32.052836], [3.897528, 1.155652, 39.819739], [3.994601, 1.220608, -0.01762], [1.609749, 4.343687, 23.874767], [1.590581, 4.335318, 31.517703], [1.591401, 4.336978, 39.316524], [4.240405, 3.998701, 24.354134], [4.333931, 3.912006, 32.107331], [4.331454, 3.915953, 39.890749], [4.328416, 3.936772, 0.161342], [0.326675, 0.193149, 25.95567], [0.373529, 0.149759, 33.733221], [0.348447, 0.156961, 41.497877], [2.338235, 2.722242, 25.960937], [2.302505, 2.785338, 33.733221], [2.330198, 2.768884, 41.506974], [1.139884, 1.613183, 28.187275], [1.163069, 1.584994, 36.003234], [1.132141, 1.600315, 43.724562], [3.890054, 1.140592, 27.675715], [3.906419, 1.161682, 35.413606], [3.874683, 1.114828, 43.248879], [1.618437, 4.358611, 28.124191], [1.590581, 4.335318, 35.948739], [1.629708, 4.370633, 43.639818], [4.372839, 3.884093, 27.595769], [4.333931, 3.912006, 35.359112], [4.395253, 3.851311, 43.20258], [5.24697, 5.278594, 21.96278], [5.134399, 5.343694, 29.842373], [5.123471, 5.347241, 37.629124], [5.198154, 5.29806, 45.373911], [3.187584, 2.719726, 29.843211], [3.194495, 2.711662, 37.629124], [3.129176, 2.793922, 45.376364], [0.010412, -0.058634, 23.991383], [0.0, 0.0, 31.78527], [-0.00856, -0.002589, 39.55911], [2.757582, 2.75877, 23.996513], [2.7485, 2.7485, 31.78527], [2.76421, 2.749894, 39.561822], [2.741081, 2.767468, 0.069465], [-0.003986, 0.001643, 27.897119], [0.0, 0.0, 35.681173], [0.016482, 0.002214, 43.433214], [2.7704, 2.750751, 27.895212], [2.7485, 2.7485, 35.681173], [2.719065, 2.736171, 43.453728], [2.805526, 5.34159, 25.954048], [2.793052, 5.320089, 33.733221], [2.797867, 5.318174, 41.513446], [5.565986, 2.495935, 25.923213], [5.485999, 2.513268, 33.733221], [5.537777, 2.500086, 41.497171], [2.720654, 0.117199, 22.218756], [2.700454, 0.179718, 29.838965], [2.703948, 0.176911, 37.629124], [2.701237, 0.140155, 45.394642], [-0.004801, 2.986077, 29.815837], [0.011001, 2.983732, 37.629124], [-0.139564, 3.01251, 45.347923]]}}, "run_times": ["r²SCAN relaxation of a strained layer in the DFT code, 4 runs (20 atoms): 24 to 57 s each on 16 vCPUs (AMD EPYC, Intel Xeon).", "r²SCAN bands and permittivity of a strained layer in the DFT code, 2 runs (20 atoms): 79 to 133 s each on 16 vCPUs (AMD EPYC, Intel Xeon).", "r²SCAN, HSE06, dielectric-dependent hybrid and spin–orbit levels of a strained layer in the DFT code, 2 runs (20 atoms): 124 to 143 s each on 16 vCPUs (AMD EPYC).", "r²SCAN relaxation of the superlattice (120 atoms): 250 s on 16 vCPUs (AMD EPYC)."]}